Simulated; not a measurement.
{"formula": "Ni3Cu2Al2", "space_group": "C2/m", "property": "relaxed structure and formation energy", "method": {"name": "r²SCAN", "program": "dft", "known_error": "On alloys and other crystals with few anions or none in our tests, it missed measured formation enthalpies by 0.05 eV per atom and volumes by 1.5% on average. Its competing phases and elements may have used any of our builds. Put on one zero, their energies agreed within 0.13 meV per atom in nine of ten, but about one magnetic run in fifty ended in another state."}, "notes": ["A learned potential took the relaxation's first steps, and DFT finished it. No distortion of lower symmetry was looked for, except any that an order of spins or orbitals brings, so the crystal may be unstable against one.", "The hull is built from a list of measured and predicted phases of these elements, in the same method. Most of those were relaxed by a learned potential and then loosely by DFT, which in a few left the potential's cell as it was.", "In our tests the cohesive energies of 22 transition metals missed by 0.4 eV per atom on average, and a compound carries its elements' errors in proportion.", "The states at the Fermi level are averaged over about 0.1 eV.", "A label such as Ni1 counts that element's sites, in the structure's order.", "The formation energy is relative to ferromagnetic fcc Ni, fcc Cu and fcc Al.", "Our list of phases has no other structure of this formula, so none was compared."], "values": {"formation_energy_eV_per_atom": -0.322, "energy_above_hull_meV_per_atom": 94, "cohesive_energy_eV_per_atom": 4.46, "band_gap_eV": 0.0, "states_at_fermi_level_per_eV_per_atom": 0.49, "unenhanced_sommerfeld_coefficient_mJ_per_K2_per_mol_of_atoms": 1.15, "density_g_per_cm3": 7.32, "volume_Å3_per_atom": 11.57, "magnetic_order": "none", "dimensions_of_bonding": 3, "is_polar": false, "nearest_neighbours_Å": {"Ni–Al": 2.43, "Cu–Cu": 2.51}, "neighbours": {"Ni1": "4 Al at 2.49 Å, 6 Ni (2 at 2.50 and 4 at 2.53 Å) and 2 Cu at 2.52 Å [cuboctahedron]", "Ni2": "4 Al (3 at 2.43 and 1 at 2.50 Å), 5 Ni (1 at 2.50, 2 at 2.53 and 2 at 2.59 Å) and 3 Cu (2 at 2.55 and 1 at 2.57 Å) [cuboctahedron]", "Cu": "3 Cu (1 at 2.51 and 2 at 2.55 Å), 4 Ni (1 at 2.52, 2 at 2.55 and 1 at 2.57 Å) and 5 Al (1 at 2.54, 2 at 2.56 and 2 at 2.69 Å) [cuboctahedron]", "Al": "6 Ni (3 at 2.43, 2 at 2.49 and 1 at 2.50 Å), 5 Cu (1 at 2.54, 2 at 2.56 and 2 at 2.69 Å) and 1 Al at 2.87 Å [cuboctahedron]"}, "lowest_mixture_of_other_formulas": [{"formula": "Ni5Al3", "space_group": "Cmmm", "share_of_atoms": 0.571, "formation_energy_eV_per_atom": -0.559, "structure_is_from": "the Materials Project"}, {"formula": "Cu", "share_of_atoms": 0.286}, {"formula": "NiAl", "space_group": "Pm-3m", "share_of_atoms": 0.143, "formation_energy_eV_per_atom": -0.676, "structure_is_from": "the Materials Project"}], "energy_above_that_mixture_meV_per_atom": 94}, "structure": {"cell": {"a": 7.833, "b": 3.607, "c": 5.811, "beta": 99.26}, "sites": [["Ni", "2a", 0, 0, 0], ["Ni", "4i", 0.2827, 0, 0.8534], ["Cu", "4i", 0.1406, 0, 0.4227], ["Al", "4i", 0.4225, 0, 0.2588]], "relaxed_in": "r²SCAN", "before_relaxation": {"source": "a calculated one from the Alexandria database", "space_group": "C2/m", "cell": {"a": 7.959, "b": 3.633, "c": 5.863, "beta": 98.67}, "sites": [["Ni", "2a", 0, 0, 0], ["Ni", "4i", 0.2828, 0, 0.8528], ["Cu", "4i", 0.1401, 0, 0.4224], ["Al", "4i", 0.422, 0, 0.2577]]}}, "notes_on_the_results": {"notes": ["No lower state came from starting with parallel or opposed spins."]}, "run_times": {"relaxation_and_ground_state": ["The learned potential PET-OMat, first guess at the structure, which DFT may not use (7 atoms): 8 s on 4 vCPUs (Intel Xeon).", "r²SCAN single point, 8 runs (7 atoms): from 16 s (400 k-points, light settings) to 32 s (400 k-points, spin-polarised, light settings) on 4 vCPUs (Intel Xeon), summing to 3.0 min.", "r²SCAN single point, 5 runs: from 9 s (7 atoms, 1,280 k-points) to 23 s (14 atoms, 240 k-points, spin-polarised, light settings) on 16 vCPUs (Intel Xeon), summing to 80 s.", "r²SCAN relaxation (7 atoms, 480 k-points, 5 steps): 11 s on 16 vCPUs (Intel Xeon).", "r²SCAN single point with band energies (7 atoms, 576 k-points, bands at 798 k-points): 11 s on 16 vCPUs (Intel Xeon).", "Together these used 40 vCPU-minutes."]}}